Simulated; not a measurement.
{"formula": "Cs2KAgF6", "space_group": "Fm-3m", "property": "relaxed structure and formation energy", "method": {"name": "r²SCAN", "program": "our DFT code", "known_error": "On oxides and halides in our tests, it missed measured formation enthalpies by 0.07 eV per atom and volumes by 1% on average. Its competing phases and elements may have used one too. Put on one zero, their energies agreed within 0.13 meV per atom in nine of ten, but about one magnetic run in fifty ended in another state."}, "notes": ["A learned potential took the relaxation's first steps, and DFT finished it. No distortion of lower symmetry was looked for, except any that an order of spins or orbitals brings, so the crystal may be unstable against one.", "The hull is built from a list of measured and predicted phases of these elements, in the same method. Most of those were relaxed by a learned potential and then loosely by DFT, which in a few left the potential's cell as it was.", "In our tests the cohesive energies of 22 transition metals missed by 0.4 eV per atom on average, and a compound carries its elements' errors in proportion.", "The formation energy is relative to bcc Cs, bcc K, fcc Ag and F₂ molecules.", "Our list of phases has no other structure of this formula, so none was compared.", "Its gap is called direct or indirect in the zone of the magnetic cell, which is twice as large as the crystal's primitive cell and folds its bands.", "r²SCAN can choose the wrong magnetic order, or give one to a crystal that really has none."], "caution": "Some of these results are doubtful; see the notes after them.", "values": {"formation_energy_eV_per_atom": -2.373, "energy_above_hull_meV_per_atom": 0, "cohesive_energy_eV_per_atom": 3.41, "band_gap_eV": 1.54, "gap_is_direct": true, "least_direct_gap_eV": 1.54, "density_g_per_cm3": 4.48, "volume_Å3_per_atom": 19.54, "magnetic_order": "antiferromagnetic", "kind_of_order_is_decided_in_this_method": true, "net_moment_μB_per_formula_unit": 0.0, "dimensions_of_bonding": 3, "is_polar": false, "nearest_neighbours_Å": {"Ag–F": 2.08, "K–F": 2.53, "Cs–F": 3.26}, "neighbours": {"Cs": "12 F at 3.26 Å [CsF₁₂ cuboctahedron]", "K": "6 F at 2.53 Å [KF₆ octahedron]", "Ag": "6 F at 2.08 Å [AgF₆ octahedron]", "F": "1 Ag at 2.08 Å, 1 K at 2.53 Å and 4 Cs at 3.26 Å"}, "shortest_distances_of_other_pairs_Å": {"Cs–K": 3.99, "Cs–Ag": 3.99}, "lowest_mixture_of_other_formulas": [{"formula": "Cs2AgF5", "space_group": "Pna2_1", "share_of_atoms": 0.8, "formation_energy_eV_per_atom": -2.186, "structure_is_by_analogy": true}, {"formula": "KF", "space_group": "Fm-3m", "share_of_atoms": 0.2, "formation_energy_eV_per_atom": -2.929, "structure_is_from": "the Materials Project"}], "energy_above_that_mixture_meV_per_atom": -39}, "measured": ["Measured at an unlisted temperature: a = 9.175 Å (Hoppe and Homann, Naturwissenschaften 53, 501, 1966; COD 1509285). The relaxed volume is 1.2% larger. In the measured cell, the relaxed fractional coordinates put every atom within 0.05 Å of its measured place.", "Measured: volume 19.31 Å³/atom (diffraction)."], "structure": {"cell": {"a": 9.211}, "sites": [["Cs", "8c", 0.25, 0.25, 0.25], ["K", "4a", 0, 0, 0], ["Ag", "4b", 0.5, 0.5, 0.5], ["F", "24e", 0.2745, 0, 0]], "relaxed_in": "r²SCAN", "before_relaxation": {"source": "a measured one from the Crystallography Open Database", "space_group": "Fm-3m", "cell": {"a": 9.175}, "sites": [["Cs", "8c", 0.25, 0.25, 0.25], ["K", "4a", 0, 0, 0], ["Ag", "4b", 0.5, 0.5, 0.5], ["F", "24e", 0.27, 0, 0]]}}, "repeats": [{"of": "relaxation and ground state", "report": ["VASP relaxed Cs₂KAgF₆ again in r²SCAN, from our DFT code's structure but with its own starting spins, with VASP's own PAW files and energies of the elements. Our DFT code's values are in brackets.", "It has space group Fm-3m, with a = 9.207 Å (9.211 Å), and no atom shifted by more than 0.002 Å within the cell.", "Formation energy: −2.384 eV per atom (−2.373).", "Volume: 19.51 Å³ per atom (19.54).", "Gap: 1.36 eV (1.54).", "Net moment: 2.00 μB per formula unit (0.00).", "Largest site moment: 0.96 μB (0.96).", "Magnetism: undecided, since the lowest states are too close to rank with confidence. One has opposed spins and no net moment, and the results here are for another, which is ferromagnetic, with a net moment of 2.00 μB per formula unit (μ₀M = 0.119 T). The moments within atomic spheres, whose radii are about 0.4 of each atom's shortest bond and so grow with it, are Ag 0.96, F 0.17 μB.", "This is the lowest state found from four collinear starts. On the structure relaxed from parallel spins, rougher runs with fewer k-points give the states these energies in meV per Ag, by the share of Ag–Ag pairs that are opposed: 2/3 at 6.51 Å, −8.7; half at 6.51 Å, −7.2; parallel, 0; no moments, +731. With the full k-points, and relaxed only where that promised a gain, the best other state lies 1.1 meV per Ag higher. In the list, the state at +731 is a metal."], "run_times": {"this_calculation": ["The learned potential PET-OMat, finite-difference Hessian to precondition DFT's relaxation (10 atoms): 9 s on 4 vCPUs (AMD EPYC)."]}}], "notes_on_the_results": {"notes": ["The relaxed crystal is itself among the listed phases, one from the Materials Project, and the Materials Project or the COD lists a sample in its space group.", "Without a U, the gap in r²SCAN of a compound with moments on an open d shell can be several times too narrow."]}, "run_times": {"relaxation_and_ground_state": ["Our DFT code, r²SCAN single point, 6 runs: from 5 s (10 atoms, 4×4×4 k-mesh, light settings) to 11 s (20 atoms, 32 k-points, spin-polarised, light settings) on 4 vCPUs (AMD EPYC), summing to 51 s.", "Our DFT code, r²SCAN single point (20 atoms, 108 k-points, spin-polarised): 8 s on 16 vCPUs (AMD EPYC).", "Our DFT code, r²SCAN relaxation (10 atoms, 4×4×4 k-mesh, spin-polarised, 5 steps): 12 s on 4 vCPUs (AMD EPYC).", "Our DFT code, r²SCAN single point with band energies, 2 runs (20 atoms, 108 k-points, spin-polarised): 12 s (bands at 31 k-points) and 14 s (bands at 40 k-points) on 16 vCPUs (AMD EPYC).", "Together these used 13 vCPU-minutes."]}}